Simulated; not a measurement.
{"material": "amorphous Hf₂Ta₂O₉ on 4H-SiC", "family": "amorphous insulators on GaN and silicon carbide", "design": {"channel": "4H-SiC", "host": "Hf", "guest": "Ta", "share": 0.5, "nitrogen": 0}, "what": "one cell of amorphous Hf₂Ta₂O₉", "formula": "Hf16Ta16O72", "method": "Quenched from the melt with the learned potential PET-MAD, which also gave the vibrations, and relaxed with its cell in r²SCAN (our DFT code). The gap with vibrations is from one snapshot, so its difference from the gap at rest is noisy. A gap is at Γ. It passes over one filled level for every 20 anions, and up to as many empty ones that are spread over fewer than ten atoms. The optical permittivity is from r²SCAN in VASP.", "check_against_measurements": {"summary": "Barriers for holes were compared with 18 photoemission values from three groups, mostly of simple oxides on GaN. A change of insulator within one group's values was 0.63 eV off, against 1.03 eV for predicting no change, but among the metal oxides alone it was hardly better than predicting no change. Barriers for electrons failed the same check (1.6 eV off, no better than no change), and oxynitrides, the interface's own dipole and the other properties are unchecked.", "properties": {"barrier for holes": {"bar": "missed, with an error in a change of 0.63 eV, where 0.5 was allowed and predicting no change gives 1.03", "least_change_taken_as_resolved": "0.65 eV"}}, "failed": {"barrier for electrons": "an error in a change of 1.63 eV, against a bar of 0.50 and 1.60 for predicting no change"}}, "caveats": ["The hybrid's gaps of these glasses can miss those of real films by about 2 eV either way. Silica's is 9.9 eV against a measured 8.9 (Afanas'ev and Stesmans, 2000), and MgO's barriers on GaN are 2.3 eV for holes and 0.1 for electrons, against a measured 1.2 and 2.8 (Supardan and colleagues, 2019)."], "caution": "Some of these results are doubtful; see the notes after them.", "quench_ps": 13.8, "partly_crystallised": false, "density_g_cm3": 7.392, "optical_permittivity_zz": 3.771, "gap_ev": {"r2scan": 4.308, "hse06": 5.371, "dielectric_dependent_pbe0": 6.281, "dielectric_dependent_pbe0_with_vibrations": 5.846}, "cations": {"Hf": {"anions_around": 5.875, "median_bond_angstrom": 2.071}, "Ta": {"anions_around": 5.375, "median_bond_angstrom": 1.951}}, "largest_force_left_ev_angstrom": 0.033, "structure_from_learned_potential": {"lattice_angstrom": [[11.573, 0.0, 0.0], [0.0, 11.573, 0.0], [0.0, 0.0, 11.573]], "sites_fractional": [["Hf", 0.146, 0.5232, 0.5702], ["Hf", 0.0008, 0.3572, 0.0552], ["O", 0.9647, 0.9359, 0.553], ["O", 0.4038, 0.3851, 0.8337], ["O", 0.4425, 0.7705, 0.5056], ["O", 0.8005, 0.7109, 0.7226], ["O", 0.3478, 0.8399, 0.7584], ["Ta", 0.0726, 0.5523, 0.2506], ["O", 0.2218, 0.0839, 0.1718], ["O", 0.5899, 0.9269, 0.9712], ["Hf", 0.2948, 0.9197, 0.1675], ["O", 0.2244, 0.1411, 0.8418], ["O", 0.7285, 0.2887, 0.6646], ["Ta", 0.8775, 0.1292, 0.0248], ["Hf", 0.2645, 0.9853, 0.7348], ["Hf", 0.2822, 0.1969, 0.5292], ["O", 0.6664, 0.8378, 0.1516], ["O", 0.1994, 0.8666, 0.5731], ["O", 0.9311, 0.1305, 0.6987], ["O", 0.4644, 0.6949, 0.9436], ["O", 0.4737, 0.4092, 0.5643], ["Hf", 0.2939, 0.3893, 0.1121], ["Ta", 0.3372, 0.8892, 0.4935], ["O", 0.7798, 0.1579, 0.895], ["Ta", 0.5045, 0.3696, 0.3705], ["O", 0.8974, 0.5232, 0.7033], ["O", 0.4028, 0.3672, 0.236], ["Ta", 0.46, 0.8656, 0.8809], ["O", 0.7791, 0.0232, 0.0929], ["O", 0.0216, 0.0247, 0.2828], ["O", 0.9563, 0.2734, 0.4956], ["O", 0.9333, 0.4863, 0.931], ["O", 0.5696, 0.8067, 0.7721], ["O", 0.5812, 0.4063, 0.9936], ["Ta", 0.3228, 0.6786, 0.0472], ["O", 0.3385, 0.7452, 0.1892], ["Ta", 0.1108, 0.1568, 0.251], ["Ta", 0.8255, 0.5924, 0.8467], ["O", 0.0851, 0.6748, 0.6245], ["O", 0.1261, 0.8712, 0.1084], ["O", 0.1465, 0.3145, 0.181], ["O", 0.9985, 0.6834, 0.2126], ["Ta", 0.0383, 0.7969, 0.5231], ["Ta", 0.3557, 0.4191, 0.6736], ["O", 0.3633, 0.0286, 0.5754], ["O", 0.0865, 0.5316, 0.4094], ["O", 0.6044, 0.1773, 0.1189], ["Ta", 0.8124, 0.5984, 0.5786], ["O", 0.307, 0.9261, 0.345], ["O", 0.4496, 0.5612, 0.7232], ["O", 0.8115, 0.4666, 0.4866], ["O", 0.3061, 0.5641, 0.5588], ["O", 0.9968, 0.2357, 0.925], ["Hf", 0.5103, 0.5257, 0.8858], ["O", 0.9101, 0.8371, 0.0686], ["Hf", 0.9963, 0.1153, 0.5406], ["Ta", 0.3797, 0.208, 0.861], ["O", 0.7528, 0.687, 0.9674], ["O", 0.9797, 0.6966, 0.8746], ["O", 0.4366, 0.0005, 0.1458], ["Ta", 0.6573, 0.3256, 0.1062], ["O", 0.8445, 0.8804, 0.3229], ["O", 0.1168, 0.9337, 0.8159], ["Hf", 0.4858, 0.6047, 0.5443], ["O", 0.626, 0.3997, 0.2411], ["O", 0.7117, 0.8706, 0.5406], ["O", 0.2152, 0.553, 0.1699], ["O", 0.6802, 0.5255, 0.8307], ["O", 0.8179, 0.1057, 0.4706], ["Hf", 0.0494, 0.8389, 0.9524], ["Ta", 0.6856, 0.174, 0.768], ["Ta", 0.7514, 0.8413, 0.0142], ["O", 0.3586, 0.242, 0.6896], ["O", 0.3329, 0.8498, 0.9983], ["O", 0.3996, 0.2467, 0.4233], ["O", 0.224, 0.3577, 0.5685], ["O", 0.1479, 0.1015, 0.6395], ["O", 0.8996, 0.7048, 0.4938], ["O", 0.4062, 0.0312, 0.8436], ["O", 0.3483, 0.2573, 0.0089], ["O", 0.0899, 0.8043, 0.3737], ["O", 0.1444, 0.4341, 0.9872], ["Hf", 0.0942, 0.5536, 0.8749], ["Hf", 0.9915, 0.8581, 0.233], ["Hf", 0.6003, 0.0029, 0.1557], ["O", 0.1497, 0.1636, 0.4139], ["O", 0.4984, 0.5315, 0.3909], ["O", 0.9821, 0.0202, 0.9582], ["O", 0.6672, 0.0372, 0.6944], ["O", 0.816, 0.3036, 0.0636], ["O", 0.9744, 0.1923, 0.1475], ["O", 0.9617, 0.4535, 0.1938], ["Hf", 0.786, 0.2974, 0.504], ["Hf", 0.0511, 0.1115, 0.8166], ["O", 0.378, 0.5222, 0.0219], ["O", 0.6536, 0.622, 0.5721], ["Hf", 0.7143, 0.8651, 0.7168], ["O", 0.5478, 0.2066, 0.8409], ["Ta", 0.7515, 0.9653, 0.4195], ["O", 0.6259, 0.0052, 0.3295], ["O", 0.1879, 0.4892, 0.7458], ["O", 0.1793, 0.6851, 0.9599], ["O", 0.6369, 0.286, 0.4225], ["O", 0.7968, 0.902, 0.8638]]}, "structure_after_r2scan": {"lattice_angstrom": [[11.513, 0.076, 0.119], [0.076, 11.645, 0.145], [0.119, 0.145, 11.57]], "sites_fractional": [["Hf", 0.1414, 0.5217, 0.5719], ["Hf", 0.0001, 0.3577, 0.0556], ["O", 0.9546, 0.9349, 0.5606], ["O", 0.4044, 0.3817, 0.8308], ["O", 0.4378, 0.7688, 0.5066], ["O", 0.8043, 0.7119, 0.7176], ["O", 0.3522, 0.8444, 0.7578], ["Ta", 0.0744, 0.5483, 0.2512], ["O", 0.223, 0.0817, 0.1735], ["O", 0.5917, 0.9231, 0.972], ["Hf", 0.2943, 0.9158, 0.1673], ["O", 0.2269, 0.14, 0.8452], ["O", 0.7317, 0.2939, 0.6611], ["Ta", 0.8777, 0.1307, 0.0308], ["Hf", 0.2685, 0.9899, 0.7386], ["Hf", 0.2768, 0.1986, 0.5299], ["O", 0.6673, 0.8367, 0.1547], ["O", 0.1936, 0.8672, 0.5718], ["O", 0.9231, 0.1307, 0.7077], ["O", 0.4657, 0.6931, 0.9407], ["O", 0.4717, 0.4081, 0.5611], ["Hf", 0.2952, 0.3856, 0.1081], ["Ta", 0.3344, 0.8904, 0.4949], ["O", 0.7794, 0.163, 0.9036], ["Ta", 0.5028, 0.3711, 0.3676], ["O", 0.8945, 0.5214, 0.6977], ["O", 0.4054, 0.3679, 0.2306], ["Ta", 0.4644, 0.8651, 0.881], ["O", 0.7814, 0.0201, 0.0955], ["O", 0.0195, 0.0231, 0.2793], ["O", 0.9561, 0.2723, 0.5], ["O", 0.9371, 0.4876, 0.9266], ["O", 0.5774, 0.812, 0.7714], ["O", 0.579, 0.4032, 0.9874], ["Ta", 0.3234, 0.6767, 0.0489], ["O", 0.3372, 0.7408, 0.1907], ["Ta", 0.1107, 0.1538, 0.2532], ["Ta", 0.8279, 0.5951, 0.8434], ["O", 0.0828, 0.6741, 0.6234], ["O", 0.1256, 0.8733, 0.1075], ["O", 0.148, 0.3119, 0.1829], ["O", 0.0059, 0.6842, 0.2197], ["Ta", 0.0342, 0.7989, 0.5253], ["Ta", 0.3534, 0.4169, 0.6726], ["O", 0.3573, 0.0306, 0.574], ["O", 0.0868, 0.5251, 0.4101], ["O", 0.6039, 0.176, 0.1198], ["Ta", 0.8095, 0.5978, 0.574], ["O", 0.3055, 0.9225, 0.3449], ["O", 0.4474, 0.5582, 0.7186], ["O", 0.811, 0.4701, 0.4797], ["O", 0.3022, 0.5607, 0.5559], ["O", 0.9987, 0.2372, 0.9271], ["Hf", 0.5085, 0.5253, 0.8803], ["O", 0.9107, 0.8316, 0.0711], ["Hf", 0.9903, 0.1141, 0.5485], ["Ta", 0.3844, 0.206, 0.8593], ["O", 0.7562, 0.6847, 0.9694], ["O", 0.9821, 0.6979, 0.8724], ["O", 0.4373, 0.9943, 0.1444], ["Ta", 0.6543, 0.324, 0.1028], ["O", 0.8414, 0.8839, 0.3239], ["O", 0.1191, 0.9365, 0.8199], ["Hf", 0.4824, 0.6031, 0.5394], ["O", 0.6268, 0.3981, 0.237], ["O", 0.7054, 0.8747, 0.54], ["O", 0.218, 0.5503, 0.1684], ["O", 0.681, 0.5327, 0.8301], ["O", 0.817, 0.1094, 0.4686], ["Hf", 0.0488, 0.8381, 0.9532], ["Ta", 0.699, 0.1752, 0.7671], ["Ta", 0.7521, 0.8369, 0.0155], ["O", 0.3575, 0.2408, 0.6887], ["O", 0.3347, 0.8476, 0.9992], ["O", 0.394, 0.2515, 0.4227], ["O", 0.2185, 0.3569, 0.5736], ["O", 0.1425, 0.1046, 0.6462], ["O", 0.8982, 0.7065, 0.4914], ["O", 0.4109, 0.0302, 0.8449], ["O", 0.3515, 0.2538, 0.0076], ["O", 0.0871, 0.8097, 0.3756], ["O", 0.1463, 0.4343, 0.9887], ["Hf", 0.099, 0.5571, 0.8774], ["Hf", 0.9899, 0.8584, 0.2335], ["Hf", 0.6009, 0.0018, 0.1572], ["O", 0.1469, 0.1563, 0.4172], ["O", 0.4968, 0.5316, 0.3861], ["O", 0.9822, 0.022, 0.9631], ["O", 0.6806, 0.0408, 0.6953], ["O", 0.8157, 0.3054, 0.0663], ["O", 0.9746, 0.195, 0.1504], ["O", 0.9625, 0.457, 0.1902], ["Hf", 0.7853, 0.3022, 0.4991], ["Hf", 0.0516, 0.114, 0.8208], ["O", 0.3762, 0.5203, 0.0151], ["O", 0.6495, 0.6219, 0.5715], ["Hf", 0.7234, 0.8692, 0.7159], ["O", 0.553, 0.2033, 0.8318], ["Ta", 0.7496, 0.9708, 0.4201], ["O", 0.6233, 0.0088, 0.3301], ["O", 0.1892, 0.4897, 0.7474], ["O", 0.1796, 0.6871, 0.9632], ["O", 0.6347, 0.2872, 0.4219], ["O", 0.8031, 0.8996, 0.8647]]}, "notes_on_the_results": {"known_limit": "Against 12 measured cases on GaN and SiC, ten of this method's conduction edges were within about 0.8 eV, as often high as low. MgO's was about 3 eV too low, and that of an oxide of Al and Ti 1.5 eV too high. So a change in the barrier for electrons between insulators was no better than predicting none. "}, "run_times": ["r²SCAN and HSE06 on the channel's crystal in our DFT code (8 atoms): 8 s on 16 vCPUs (Intel Xeon).", "melt, quench and vibrations of the glass with PET-MAD, 6 runs (104 atoms): 1,534 to 1,599 s each on 4 vCPUs (AMD EPYC).", "r²SCAN relaxation of the glass in our DFT code, 6 runs (104 atoms): 231 to 659 s each on 16 vCPUs (AMD EPYC, Intel Xeon).", "levels of the glass in our DFT code, once with HSE06 and twice with dielectric-dependent PBE0, 6 runs (104 atoms): 315 to 992 s each on 16 vCPUs (AMD EPYC, Intel Xeon).", "melt and quench of the insulator on the channel with PET-MAD, 10 runs (271 atoms): 1,010 to 1,576 s each on 16 vCPUs (AMD EPYC).", "r²SCAN relaxation of the stack in our DFT code, 10 runs (367 atoms): 183 to 629 s each on 16 vCPUs (AMD EPYC, Intel Xeon)."]}